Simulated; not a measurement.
{"film": "amorphous Ga–Zn oxide (Ga:Zn = 1:1)", "defect": "one added H", "method": "Plane-wave PAW DFT in our DFT code, at the one k-point (¼, ¼, ¼) and at the film's own fixed lattice. r²SCAN found the structures, with the middle of a smooth cutoff at 330 eV in the searches and then at 540 eV. HSE06, DD-PBE0 and HISS are single points at those structures, at 510 eV. DD-PBE0 has 1/ε∞ = 0.306 of exact exchange, by the film's calculated ε∞, and HISS is a double range-separated hybrid. An even number of electrons was relaxed without spin, and then tested for a lower magnetic state in r²SCAN, but in the hybrids only at saddles with a narrow gap. \"HSE06, relaxed\" is no single point, but has each structure converged again in HSE06. At each charge DFT relaxed starting structures about the site, and for a full shell that stayed there a learned potential proposed more. The lowest form at the site was taken, which needn't be the lowest in the cell. Where hops were searched, it then settled, step by step, into any lower minimum that it reaches with its electrons kept, either over less than 0.2 eV or, if that minimum is no hop away, by a way no higher than its lowest hop. Values are for the settled form unless they say otherwise. H was searched throughout one sphere, of radius 3.5 Å about an O, so its forms lie at different places. At +1 it's a hydroxyl. At −1 it was searched as H⁻ on metal, and separately as a hydroxyl beside two electrons that metals trap within 4.2 Å of the H, and a level takes the lower of those in each method unless it says otherwise. That second search mostly began by drawing two metals together as the O between them made way. It had no learned potential, hops or settling, so how fast its form arises is unknown, and charge 0 wasn't started from it. A formation energy has the Fermi level at the conduction edge, counts O from ½O₂ and H from ½H₂ at rest, and has Kumagai and Oba's correction for a charge's images. A level (q/q′) is the Fermi level at which those charges tie. Levels are counted from the same method's conduction edge in the perfect cell, with its atoms at rest, so a negative one is in the gap and a positive one in the band. A hop moves an O or H by over 1.5 Å to another site, or changes what an H is bonded to. It keeps any trapped electrons at every minimum and saddle on its way, and in r²SCAN has a barrier back of at least 0.15 eV. Its barrier is r²SCAN's highest saddle over the start, with no zero-point energy or correction for images. Where it has several, those within 0.1 eV of that one were tested too, and some lower ones, as where its prefactor is large. Its rate adds the waiting time over any of them that lengthens the wait by a quarter or more in some method. An untested one may still be the slowest. A rate is along that one way, and counts no time in any minimum but the start. A hop's end may fall further. A single hop may be undone, so these aren't the activation energies of diffusion. Rates are from harmonic transition-state theory with quantum modes and no thermal expansion, times Skodje and Truhlar's tunnelling factor for a parabolic barrier. A prefactor is one saddle's rate divided by exp(−barrier/kT), so it includes the zero-point energy, which the barrier leaves out. Every method's rate has r²SCAN's prefactor, in which any other mode within 15 cm⁻¹ of zero counts as 15. A site that has no such form, as one that traps nothing, has no value. A hop is a site's lowest of its sort in r²SCAN, even where the defect would sooner ionise. A site has no value where none of that sort was converged, and may have none where its search suggests a lower one, so those that have one needn't be typical. Nor has it one in a method in which the hop is shallow, with a filled level at its start or a counted saddle over the conduction edge or within 0.3 eV of it. Two sites of a cell that give the same values, as where they lead to one form, count once. Each quantity is over the sites that have it in all the methods shown, and a method that lacks over a fifth of its sites isn't shown. Sites are grouped by the metals about the vacant site, the hydroxyl's O or the hydride, and for a level about the O that was taken out.", "film's_making": "The film is modelled by 8 cubic, periodic and stoichiometric cells of 162 atoms, with no surface and no hydrogen of their own. A learned potential cooled each from a melt, at 10 K/ps from 1,900 to 700 K, at no pressure. r²SCAN relaxed the cells to zero pressure, though a cube keeps a shear stress of about 1 GPa, and aged them: it put a vacancy (neutral, and +2) or a proton at each O, or a hydride beside each metal atom, relaxed, undid that and relaxed again, and kept any form that was over 0.04 eV lower with no O–O or metal–metal bond. A wider search can still find lower ones. A sputtered or ALD film isn't made so, and its structure may differ.", "known_errors": {"levels": "At 34 sites r²SCAN's search was repeated with twice the effort and another seed. Of their 60 forms, 49 kept their energy within 0.05 eV. Seven came out lower, by up to 0.4 eV (about 30% of r²SCAN's gap), and four higher, by up to 0.75. Forms in five compositions were relaxed again in cells eight times as large, in r²SCAN at the lower cutoff and with no new search. Some bare vacancies then gave their electrons to the band, and fell by 0.4 to 1.5 eV (30% of r²SCAN's gap or more), so the small cell can hold forms that a film wouldn't. They were all three neutral ones whose filled level lay within 0.3 eV of the conduction edge, three of 13 from there to 0.7, and seven of nine at +1 within 0.6, but none of 13 deeper forms. With electrons kept at the defect, 39 levels moved by 0.05 eV (root mean square; 4% of that gap), and 81 formation energies by 0.06, but 20 others, in which more than five atoms move over 0.5 Å, by 0.18 (15%). At the same structures, 16 r²SCAN levels differed in VASP by 0.04 eV, and 40 formation energies by 0.07 (root mean squares; 3 and 5% of the gap). From each method's conduction edge, 29 levels lay on average 0.57 eV higher in r²SCAN than in the RPA with G₀W₀'s edge, and 0.40 higher in HSE06 (19 and 14% of G₀W₀'s gap). DD-PBE0's and HISS's differed from the RPA's by 2 and 5% of it (root mean squares), though their gaps are 17% wider. Those tests were made before the hydroxyl was searched at −1. With about twice the starts its energy stayed within 0.05 eV at 17 of 24 sites, fell at six, by up to 0.3 eV (about 25% of r²SCAN's gap), and rose at one, by 0.4. A site then also starts from the whole cell's other minima, which lowered about one in eight, by a median of 0.3 eV and up to 1.2. Others may be missed by as much. In cells eight times as large, 20 forms with two electrons trapped beside one H were relaxed again too. Five of the nine whose filled level lay over r²SCAN's conduction edge or within 0.3 eV of it gave them to the band, but none of 11 deeper ones. With their electrons kept, their levels moved by 0.05 eV (root mean square; 3% of r²SCAN's gap). With the hydroxyl, 13 r²SCAN levels differed in VASP by 0.02 eV (2% of the gap), and 11 lay on average 0.57 eV over the RPA's, HSE06's 0.36 over, DD-PBE0's 0.04 under and HISS's 0.06 over (19, 12, 1 and 2% of G₀W₀'s gap). The correction for images puts its whole charge at the H, which by a model of two point charges lowers its level by about 0.02 eV.", "hops": "At 34 sites r²SCAN's search was repeated with twice the effort and another seed. Of their 50 lowest barriers, 37 stayed within 0.05 eV. The rest moved by a median of 24%, and three several-fold, mostly as the defect began in another form. At the full cutoff and with opposite finite differences, 12 hops' r²SCAN prefactors moved by 0.08 of a decade (root mean square; 20%), but the harmonic approximation itself wasn't tested. Converged again in cells eight times as large, in r²SCAN at the lower cutoff, 61 barriers moved by 0.10 eV (root mean square; 12% of their mean), and most where the defect rearranges the film widely. Nine more had saddles whose filled level lay over r²SCAN's conduction edge or within 0.3 eV of it, and at least four of those ionised. Even with their electrons kept at the defect, the nine fell by 25% on average (17% in HSE06 at those structures), and two by over 75%. At the same structures, 31 r²SCAN barriers differed in VASP by 0.05 eV (root mean square; 6%). Against the RPA at the same structures, 36 barriers of defects with H were on average 12% lower in r²SCAN, and 7 to 8% in HSE06 and DD-PBE0, while HISS's scattered by 12%. For 24 of bare vacancies, the root mean square difference was 5% in HSE06 and DD-PBE0, 10% in r²SCAN and 14% in HISS. "}, "lab_check": {"levels": "We found no measured thermodynamic level or formation energy of this defect in an amorphous film, so those and their trends with composition are unchecked. r²SCAN and HSE06 make H a shallow donor in crystalline ZnO, In₂O₃ and β-Ga₂O₃, as H or muonium is observed to be, while DD-PBE0 and HISS put its (+1/−1) level 0.3 eV under β-Ga₂O₃'s conduction edge. In dense amorphous InGaZnO₄ each method makes the lowest H⁺ stabler than the lowest H⁻ up to the conduction edge, in all eight cells, and in HSE06 no neutral atom was stable at any of 58 sites, as measured carriers and muons imply. A hydroxyl beside two trapped electrons, which was searched after that check, is stabler than the cell's lowest H⁺ at the edge in one of them in DD-PBE0 and HISS, and in none in r²SCAN or HSE06. With no bar set, H⁻'s filled level there (at the 50 or so sites where it stood out from the valence band) was on average 27% shallower in HSE06 than a measured state that grows with H but may be OH's, and 3 to 6% deeper in HISS and DD-PBE0. Five of hydrogen's harmonic wavenumbers in crystalline ZnO and In₂O₃ were 5.3% from measured ones in r²SCAN (root mean square, with the stretches' anharmonicity taken out), which just misses our bar of 5%. HSE06's gap of amorphous InGaZnO₄ is 21% under measured ones, and DD-PBE0's and HISS's are 8 to 9% over.", "hops": "We found no measurement of single hops in a film, or of H⁻'s, so only H⁺'s long-range diffusion was tested. For H⁺ in crystalline In₂O₃, HSE06's diffusivity at 450 °C was 6 times the measured one, within our bar of 30 times, but its activation energy was 44% (0.21 eV) too high, which misses our bar of 25%. In amorphous InGaZnO₄, HSE06's diffusivity (a geometric mean of eight cells) was off from four measured ones by a factor of 12 (from the logarithms' root mean square), within the bar of 30, being about 12 times too low at 100 °C and 19 times too high at 400. Its activation energy was 54% (0.44 eV) over the slope through those four, which misses the bar of 25%, and the other methods' were 46 to 68% over. The search was widened after the first comparison, in which HSE06 had a factor of 14 and 61%. The four are from one study, by way of a later paper's figure, of films rich in H whose ratio we took to be 1:1:1, and don't lie on one line: deuterium's slope up to 200 °C is 0.89 eV, and H's from 300 °C is 1.29. In crystalline ZnO, where we set no bar as measured slopes disagree, HSE06's diffusivity at 300 °C was about 85 times two measured ones, which traps may lower. Models of films' anneals and transistors' drift that were built on like calculations have missed their tests against measurements."}, "density_g/cm³": 5.17, "sites": "32 in 8 cells, each chosen at random, apart from its cell's others", "of_which_are_in_a_lower_form_of_their_cell,_to_which_the_defect_led,_and_needn't_be_typical": 1, "mean_gap_eV": {"r²SCAN": 1.72, "HSE06": 2.95, "DD-PBE0": 4.21, "HISS": 3.87, "HSE06, relaxed": 2.97}, "sites_that_trap_no_further_electrons_in_r²SCAN,_which_alone_searched_them": 0, "other_sites_by_their_stable_charge_at_the_conduction_edge,_before_any_hop": {"r²SCAN": {"+1": 32}, "HSE06": {"+1": 31, "−1": 1}, "DD-PBE0": {"−1": 30, "+1": 2}, "HISS": {"−1": 24, "+1": 8}, "HSE06, relaxed": {"+1": 29, "−1": 2}}, "sites_whose_lowest_way_out_found_in_r²SCAN_is_to_ionise,_by_charge": {"−1": 1}, "the level (+1/−1) from the conduction edge, in eV": {"sites": 31, "mean": {"r²SCAN": 0.45, "HSE06": 0.22, "DD-PBE0": -0.29, "HISS": -0.11, "HSE06, relaxed": 0.2}, "standard_deviation": {"r²SCAN": 0.13, "HSE06": 0.14, "DD-PBE0": 0.15, "HISS": 0.17, "HSE06, relaxed": 0.14}, "least": {"r²SCAN": 0.15, "HSE06": -0.07, "DD-PBE0": -0.59, "HISS": -0.42, "HSE06, relaxed": -0.09}, "most": {"r²SCAN": 0.72, "HSE06": 0.51, "DD-PBE0": 0.03, "HISS": 0.26, "HSE06, relaxed": 0.49}, "note": "At 1 of those 31 sites it rests on a form that is shallow in r²SCAN, with a filled level over the conduction edge or within 0.3 eV of it, and half or more of such forms ionised in a larger cell."}, "the level (+1/−1) from the conduction edge once each charge has made the most downhill of its lowest few hops, if any, in eV": {"sites": 31, "mean": {"r²SCAN": 0.45, "HSE06": 0.21, "DD-PBE0": -0.29, "HISS": -0.11, "HSE06, relaxed": 0.2}, "standard_deviation": {"r²SCAN": 0.12, "HSE06": 0.14, "DD-PBE0": 0.14, "HISS": 0.17, "HSE06, relaxed": 0.14}, "least": {"r²SCAN": 0.15, "HSE06": -0.07, "DD-PBE0": -0.59, "HISS": -0.42, "HSE06, relaxed": -0.09}, "most": {"r²SCAN": 0.72, "HSE06": 0.51, "DD-PBE0": 0.03, "HISS": 0.26, "HSE06, relaxed": 0.49}, "note": "At 1 of those 31 sites it rests on a form that is shallow in r²SCAN, with a filled level over the conduction edge or within 0.3 eV of it, and half or more of such forms ionised in a larger cell."}, "the formation energy at charge +1, in eV": {"sites": 31, "mean": {"r²SCAN": -0.35, "HSE06": -0.1, "DD-PBE0": 0.4, "HISS": 0.23, "HSE06, relaxed": -0.08}, "standard_deviation": {"r²SCAN": 0.2, "HSE06": 0.21, "DD-PBE0": 0.22, "HISS": 0.25, "HSE06, relaxed": 0.21}, "least": {"r²SCAN": -0.74, "HSE06": -0.52, "DD-PBE0": -0.05, "HISS": -0.34, "HSE06, relaxed": -0.49}, "most": {"r²SCAN": 0.06, "HSE06": 0.33, "DD-PBE0": 0.83, "HISS": 0.7, "HSE06, relaxed": 0.35}, "HSE06's_mean_by_the_metals": {"Ga2": "-0.13 at 6 sites", "GaZn": "-0.08 at 12 sites", "GaZn2": "0.01 at 9 sites", "Zn3": "-0.35 at 4 sites"}}, "the formation energy at charge −1, in eV": {"sites": 31, "mean": {"r²SCAN": 0.54, "HSE06": 0.33, "DD-PBE0": -0.19, "HISS": 0.0, "HSE06, relaxed": 0.31}, "standard_deviation": {"r²SCAN": 0.29, "HSE06": 0.31, "DD-PBE0": 0.32, "HISS": 0.35, "HSE06, relaxed": 0.31}, "least": {"r²SCAN": -0.18, "HSE06": -0.41, "DD-PBE0": -0.97, "HISS": -0.85, "HSE06, relaxed": -0.45}, "most": {"r²SCAN": 0.9, "HSE06": 0.77, "DD-PBE0": 0.37, "HISS": 0.68, "HSE06, relaxed": 0.75}, "note": "At 1 of those 31 sites it rests on a form that is shallow in r²SCAN, with a filled level over the conduction edge or within 0.3 eV of it, and half or more of such forms ionised in a larger cell."}, "the highest filled Kohn–Sham level with over 8% on H, where that is near or over the valence edge, at charge −1, from the conduction edge, in eV": {"sites": 26, "mean": {"HSE06": -2.42, "DD-PBE0": -3.64, "HISS": -3.24, "HSE06, relaxed": -2.44}, "standard_deviation": {"HSE06": 0.23, "DD-PBE0": 0.25, "HISS": 0.28, "HSE06, relaxed": 0.23}, "least": {"HSE06": -2.87, "DD-PBE0": -4.11, "HISS": -3.76, "HSE06, relaxed": -2.88}, "most": {"HSE06": -1.93, "DD-PBE0": -3.13, "HISS": -2.68, "HSE06, relaxed": -1.98}, "HSE06's_mean_by_the_metals": {"GaZn": "-2.45 at 7 sites", "Zn2": "-2.38 at 16 sites"}, "note": "It leaves out any site whose level is buried in the valence band in one of these methods, and so may be too shallow."}, "the trapped electrons' Kohn–Sham level, where it's the highest filled one, at charge −1, from the conduction edge, in eV": {"sites": 30, "mean": {"r²SCAN": -0.92, "HSE06": -1.68, "DD-PBE0": -2.79, "HISS": -2.29, "HSE06, relaxed": -1.68}, "standard_deviation": {"r²SCAN": 0.29, "HSE06": 0.34, "DD-PBE0": 0.36, "HISS": 0.38, "HSE06, relaxed": 0.32}, "least": {"r²SCAN": -1.36, "HSE06": -2.19, "DD-PBE0": -3.34, "HISS": -2.88, "HSE06, relaxed": -2.17}, "most": {"r²SCAN": -0.29, "HSE06": -0.94, "DD-PBE0": -2.02, "HISS": -1.48, "HSE06, relaxed": -0.98}, "note": "It leaves out any site whose level is buried in the valence band in one of these methods, and so may be too shallow. At 1 of those 30 sites it rests on a form that is shallow in r²SCAN, with a filled level over the conduction edge or within 0.3 eV of it, and half or more of such forms ionised in a larger cell."}, "the level (+1/−1) from the conduction edge with H⁻ alone at −1, in eV": {"sites": 31, "mean": {"r²SCAN": 0.56, "HSE06": 0.34, "DD-PBE0": -0.18, "HISS": 0.0, "HSE06, relaxed": 0.32}, "standard_deviation": {"r²SCAN": 0.16, "HSE06": 0.17, "DD-PBE0": 0.17, "HISS": 0.19, "HSE06, relaxed": 0.17}, "least": {"r²SCAN": 0.29, "HSE06": 0.04, "DD-PBE0": -0.48, "HISS": -0.36, "HSE06, relaxed": 0.02}, "most": {"r²SCAN": 0.85, "HSE06": 0.65, "DD-PBE0": 0.12, "HISS": 0.3, "HSE06, relaxed": 0.63}}, "the formation energy at charge −1 with H⁻ alone, in eV": {"sites": 31, "mean": {"r²SCAN": 0.76, "HSE06": 0.57, "DD-PBE0": 0.04, "HISS": 0.21, "HSE06, relaxed": 0.55}, "standard_deviation": {"r²SCAN": 0.31, "HSE06": 0.33, "DD-PBE0": 0.34, "HISS": 0.36, "HSE06, relaxed": 0.33}, "least": {"r²SCAN": -0.16, "HSE06": -0.41, "DD-PBE0": -0.97, "HISS": -0.85, "HSE06, relaxed": -0.45}, "most": {"r²SCAN": 1.28, "HSE06": 1.08, "DD-PBE0": 0.57, "HISS": 0.77, "HSE06, relaxed": 1.06}, "HSE06's_mean_by_the_metals": {"GaZn": "0.70 at 8 sites", "Zn2": "0.50 at 18 sites"}}, "the energy at charge −1 of the hydroxyl beside trapped electrons, over H⁻'s, in eV": {"sites": 31, "mean": {"r²SCAN": -0.12, "HSE06": -0.17, "DD-PBE0": -0.13, "HISS": -0.08, "HSE06, relaxed": -0.17}, "standard_deviation": {"r²SCAN": 0.38, "HSE06": 0.39, "DD-PBE0": 0.4, "HISS": 0.43, "HSE06, relaxed": 0.39}, "least": {"r²SCAN": -1.07, "HSE06": -1.14, "DD-PBE0": -1.12, "HISS": -1.15, "HSE06, relaxed": -1.14}, "most": {"r²SCAN": 0.55, "HSE06": 0.55, "DD-PBE0": 0.56, "HISS": 0.59, "HSE06, relaxed": 0.53}, "note": "At 1 of those 31 sites it rests on a form that is shallow in r²SCAN, with a filled level over the conduction edge or within 0.3 eV of it, and half or more of such forms ionised in a larger cell."}, "the barrier of the lowest hop found at charge +1 (the proton moves to another O), in eV": {"sites": 29, "mean": {"r²SCAN": 0.65, "HSE06": 0.69, "DD-PBE0": 0.72, "HISS": 0.78, "HSE06, relaxed": 0.69}, "standard_deviation": {"r²SCAN": 0.25, "HSE06": 0.26, "DD-PBE0": 0.26, "HISS": 0.29, "HSE06, relaxed": 0.26}, "least": {"r²SCAN": 0.23, "HSE06": 0.25, "DD-PBE0": 0.23, "HISS": 0.19, "HSE06, relaxed": 0.25}, "most": {"r²SCAN": 1.23, "HSE06": 1.26, "DD-PBE0": 1.31, "HISS": 1.39, "HSE06, relaxed": 1.26}, "HSE06's_mean_by_the_metals": {"Ga2": "0.65 at 6 sites", "GaZn": "0.72 at 11 sites", "GaZn2": "0.60 at 8 sites", "Zn3": "0.81 at 4 sites"}}, "log10 of the rate per second of the lowest hop found at charge +1 (the proton moves to another O), at 100 °C": {"sites": 28, "mean": {"r²SCAN": 4.9, "HSE06": 4.4, "DD-PBE0": 4.0, "HISS": 3.2, "HSE06, relaxed": 4.4}, "standard_deviation": {"r²SCAN": 3.5, "HSE06": 3.5, "DD-PBE0": 3.5, "HISS": 3.6, "HSE06, relaxed": 3.5}}, "log10 of the rate per second of the lowest hop found at charge +1 (the proton moves to another O), at 250 °C": {"sites": 28, "mean": {"r²SCAN": 7.1, "HSE06": 6.8, "DD-PBE0": 6.5, "HISS": 6.0, "HSE06, relaxed": 6.8}, "standard_deviation": {"r²SCAN": 2.5, "HSE06": 2.5, "DD-PBE0": 2.5, "HISS": 2.6, "HSE06, relaxed": 2.5}}, "log10 of the rate per second of the lowest hop found at charge +1 (the proton moves to another O), at 400 °C": {"sites": 28, "mean": {"r²SCAN": 8.4, "HSE06": 8.1, "DD-PBE0": 7.9, "HISS": 7.5, "HSE06, relaxed": 8.1}, "standard_deviation": {"r²SCAN": 2.0, "HSE06": 2.0, "DD-PBE0": 2.0, "HISS": 2.0, "HSE06, relaxed": 2.0}}, "the barrier of the lowest hop found at charge −1 (H moves among the metals), in eV": {"sites": 31, "mean": {"r²SCAN": 0.79, "HSE06": 0.81, "DD-PBE0": 0.82, "HISS": 0.86, "HSE06, relaxed": 0.81}, "standard_deviation": {"r²SCAN": 0.4, "HSE06": 0.42, "DD-PBE0": 0.43, "HISS": 0.46, "HSE06, relaxed": 0.42}, "least": {"r²SCAN": 0.24, "HSE06": 0.26, "DD-PBE0": 0.26, "HISS": 0.27, "HSE06, relaxed": 0.26}, "most": {"r²SCAN": 1.74, "HSE06": 1.81, "DD-PBE0": 1.88, "HISS": 1.99, "HSE06, relaxed": 1.81}, "HSE06's_mean_by_the_metals": {"GaZn": "0.69 at 8 sites", "Zn2": "0.82 at 18 sites"}, "note": "In r²SCAN the defect would probably ionise first at 1 of them."}, "log10 of the rate per second of the lowest hop found at charge −1 (H moves among the metals), at 100 °C": {"sites": 31, "mean": {"r²SCAN": 2.7, "HSE06": 2.4, "DD-PBE0": 2.2, "HISS": 1.6, "HSE06, relaxed": 2.4}, "standard_deviation": {"r²SCAN": 5.4, "HSE06": 5.5, "DD-PBE0": 5.7, "HISS": 6.0, "HSE06, relaxed": 5.5}}, "log10 of the rate per second of the lowest hop found at charge −1 (H moves among the metals), at 250 °C": {"sites": 31, "mean": {"r²SCAN": 5.7, "HSE06": 5.5, "DD-PBE0": 5.3, "HISS": 4.9, "HSE06, relaxed": 5.4}, "standard_deviation": {"r²SCAN": 3.8, "HSE06": 3.9, "DD-PBE0": 4.0, "HISS": 4.3, "HSE06, relaxed": 3.9}}, "log10 of the rate per second of the lowest hop found at charge −1 (H moves among the metals), at 400 °C": {"sites": 31, "mean": {"r²SCAN": 7.3, "HSE06": 7.1, "DD-PBE0": 7.0, "HISS": 6.7, "HSE06, relaxed": 7.1}, "standard_deviation": {"r²SCAN": 3.0, "HSE06": 3.0, "DD-PBE0": 3.1, "HISS": 3.3, "HSE06, relaxed": 3.0}}, "the barrier of the lowest hop found at charge −1 (from H on metal to a hydroxyl), in eV": {"sites": 17, "mean": {"HSE06": 1.42, "DD-PBE0": 1.51, "HISS": 1.67, "HSE06, relaxed": 1.42}, "standard_deviation": {"HSE06": 0.35, "DD-PBE0": 0.37, "HISS": 0.41, "HSE06, relaxed": 0.34}, "least": {"HSE06": 0.61, "DD-PBE0": 0.63, "HISS": 0.61, "HSE06, relaxed": 0.61}, "most": {"HSE06": 1.83, "DD-PBE0": 2.01, "HISS": 2.34, "HSE06, relaxed": 1.82}, "HSE06's_mean_by_the_metals": {"GaZn": "1.38 at 6 sites", "Zn2": "1.48 at 9 sites"}, "note": "In r²SCAN the defect would probably ionise first at 1 of them, and the hop is shallow at 7 of them, where a larger cell would probably lower its barrier."}, "log10 of the rate per second of the lowest hop found at charge −1 (from H on metal to a hydroxyl), at 100 °C": {"sites": 17, "mean": {"HSE06": -4.3, "DD-PBE0": -5.5, "HISS": -7.7, "HSE06, relaxed": -4.3}, "standard_deviation": {"HSE06": 4.1, "DD-PBE0": 4.4, "HISS": 4.9, "HSE06, relaxed": 4.1}}, "log10 of the rate per second of the lowest hop found at charge −1 (from H on metal to a hydroxyl), at 250 °C": {"sites": 17, "mean": {"HSE06": 0.7, "DD-PBE0": -0.1, "HISS": -1.6, "HSE06, relaxed": 0.8}, "standard_deviation": {"HSE06": 2.9, "DD-PBE0": 3.0, "HISS": 3.4, "HSE06, relaxed": 2.8}}, "log10 of the rate per second of the lowest hop found at charge −1 (from H on metal to a hydroxyl), at 400 °C": {"sites": 17, "mean": {"HSE06": 3.6, "DD-PBE0": 3.0, "HISS": 1.8, "HSE06, relaxed": 3.7}, "standard_deviation": {"HSE06": 2.1, "DD-PBE0": 2.3, "HISS": 2.6, "HSE06, relaxed": 2.1}}}